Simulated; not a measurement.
{"formula": "Y3Mg3PtAu2", "space_group": "P-62m", "property": "electric field gradients and quadrupole couplings", "method": {"name": "r²SCAN", "program": "dft", "known_error": "These runs use's own PAW data, which differ from the ground state's."}, "notes": ["The gradients are for atoms at rest. Vzz is the tensor's principal value of largest size. A coupling is the size of eQVzz/h, for the isotope's tabulated quadrupole moment Q (Stone, IAEA, INDC(NDS)-0833, 2021).", "Spin–orbit coupling is left out, which can move the gradients at and beside Pt and Au. In our tests it moved some heavy elements' by next to nothing, and Bi's in Bi₂Se₃ by over half.", "We haven't compared a gradient at Pt with measurement, so the known error doesn't cover it."], "caution": "Some of these results are doubtful; see the notes after them.", "structure": {"cell": {"a": 7.473, "c": 4.135}, "sites": [["Y", "3f", 0.4048, 0, 0], ["Mg", "3g", 0.7599, 0, 0.5], ["Pt", "1a", 0, 0, 0], ["Au", "2d", "1/3", "2/3", 0.5]], "relaxed_in": "r²SCAN", "starting_structure": "a calculated one from the Open Quantum Materials Database"}, "values": {"sites": {"Y": {"Vzz_1e21_V_per_m2": -1.84, "asymmetry": 0.08}, "Mg": {"Vzz_1e21_V_per_m2": 0.84, "asymmetry": 0.15, "isotope": "25Mg", "quadrupole_coupling_size_MHz": 4.05, "highest_NQR_line_MHz": 1.21}, "Pt": {"Vzz_1e21_V_per_m2": 4.56, "asymmetry": 0.0}, "Au": {"Vzz_1e21_V_per_m2": 10.7, "asymmetry": 0.0, "Vzz_axis": "along c", "isotope": "197Au", "quadrupole_coupling_size_MHz": 141, "highest_NQR_line_MHz": 70.5}}}, "ground_state": {"method": "r²SCAN", "program": "dft", "energy_above_hull_meV_per_atom": 10, "magnetic_order": "none"}, "notes_on_the_results": {"notes": ["By Löwdin's projections in the DFT code, Au's d orbitals hold 9.63 electrons, and dxy + dx²−y² − (dxz + dyz)/2 − dz² is +0.02, with z along the axis of Vzz. These counts move charge from anions to cations, so they compare only between sites with like neighbours, and to about 0.03 electron. A positive imbalance makes Vzz more positive, but uneven p orbitals, which aren't counted, often outweigh it.", "The gradient at Pt is what is left of large parts that cancel.", "The gradient at Au is less sure than the known error says. Those of linear gold(I) were 11 to 38% too small, and those of square-planar gold(III) up to 1.9 mm/s off, most of all where the measured one is near zero.", "At Y, Mg and Pt, a coarser mesh of k-points may change the gradient by up to a quarter, or by 0.04 × 10²¹ V/m² where it is small."]}, "run_times": {"this_property": ["r²SCAN single point with electric field gradients (9 atoms, 2,420 k-points): 60 s on 4 vCPUs (Intel Xeon).", "r²SCAN single point with electric field gradients on a coarser k-mesh as a check (9 atoms, 1,215 k-points): 60 s on 4 vCPUs (Intel Xeon).", "r²SCAN single point (9 atoms, 588 k-points): 28 s on 4 vCPUs (AMD EPYC).", "Together these used 9.9 vCPU-minutes."]}}